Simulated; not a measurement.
{"formula": "SiH2Se", "space_group": "Pnna", "property": "Bader charges", "method": {"name": "r²SCAN+rVV10, with Bader's analysis of the density", "program": "our DFT code", "known_error": "In our tests on over 100 crystals, our DFT code's and VASP's mean charges of an element differed by 0.01 e in the median, and by about 0.3 e at most, in perchlorates, where our DFT code's match a calculation with all the electrons."}, "notes": ["A Bader charge is not an oxidation state: in a salt it's usually smaller, and in an alloy it also counts how the atoms share the space.", "Our own script averages the atoms' charges, and gives any maximum of the density on a bond between two like atoms of a non-metal or metalloid to those atoms.", "The remaining notes are on the crystal's structure and ground state.", "The gap in r²SCAN+rVV10 is typically 20 to 30% too narrow, by our tests."], "structure": {"cell": {"a": 6.268, "b": 4.422, "c": 10.431}, "sites": [["Si", "4c", 0.25, 0, 0.1294], ["H", "8e", 0.1276, 0.2144, 0.0487], ["Se", "4d", 0.4975, 0.25, 0.25]], "relaxed_in": "r²SCAN+rVV10", "starting_structure": "a calculated one from the Alexandria database"}, "values": {"mean_charges_e": {"Si": 2.53, "H": -0.67, "Se": -1.2}, "mean_basin_volumes_Å3": {"Si": 7.1, "H": 13.0, "Se": 38.8}}, "ground_state": {"method": "r²SCAN+rVV10", "program": "our DFT code", "energy_above_hull_meV_per_atom": 7, "magnetic_order": "none"}, "run_times": {"this_property": ["Our DFT code, r²SCAN+rVV10 single point with Bader charges (16 atoms, 126 k-points): 37 s on 4 vCPUs (Intel Xeon)."]}}